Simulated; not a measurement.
{"formula": "Sc3Ir5Si2", "space_group": "P4/mbm", "property": "optical response and colour of a metal", "method": {"name": "r²SCAN", "program": "dft", "known_error": "In our tests on 21 metals, its reflectance near 633 nm missed the measured one by 4 percentage points in the median, but by 19 to 28 in copper, TiN and AuAl₂, and in an earlier test by 38 in VN."}, "notes": ["The spectrum is that of independent particles, without local fields or spin–orbit coupling. The free electrons' damping isn't calculated, but taken as 0.1 eV. The transitions between bands are smeared by 0.1 eV, and their lifetimes, which would smooth peaks and dips, are left out.", "A reflectance is a flat surface's at normal incidence, and the colour is that of its mirror reflection in daylight. They and ε are means over polarisations. The film is free-standing and has that mean ε, and the sunlight is AM1.5G. The sphere is far smaller than the wavelength, and a value for a range is a mean over photon energy. The dip is the lowest clear local minimum from 390 to 750 nm, and its place is only rough.", "The lowest plasmon is taken as the first energy at which ε₁ rises through zero with an ε₂ under 2, or under 5 if that zero is sharp. The strongest peak of energy loss can lie far higher. Over 8 eV ε₁ often grazes zero, so the plasmon can be many eV wide, and another zero could have counted. Its energy hasn't been tested against measurement."], "caution": "Some of these results are doubtful; see the notes after them.", "values": {"unscreened_plasma_energy_of_free_electrons_eV": 4.53, "least_unscreened_plasma_energy_over_polarisations_eV": 1.45, "polarisation_of_plasmon_and_onset": "along c", "lowest_plasmon_eV": 19.22, "interband_onset_eV": null, "reflectance_percent": {"450 nm": 46, "550 nm": 48, "633 nm": 59, "650 nm": 60}, "permittivity_at_633_nm": {"ε1": 8.5, "ε2": 15}, "dip_in_reflectance": {"wavelength_nm": 490, "reflectance_percent": 42}, "interband_ε2": {"0.5 eV": 41, "0.75 eV": 16, "1 eV": 11, "1.25 eV": 9.9, "1.5 eV": 16, "2 eV": 15, "3 eV": 16, "5 eV": 13}, "colour_CIELAB": {"L*": 76, "a*": 9, "b*": 5, "C*": 10}, "sunlight_absorbed_by_an_opaque_piece_percent": 43, "daylight_through_a_10_nm_film_percent": 28, "width_of_hyperbolic_range_eV": 0.8, "absorption_of_a_small_sphere_in_water_um2_per_um3": {"400 to 700 nm": 15, "700 to 1350 nm": 2.1}, "mean_interband_ε2_from_800_to_2500_nm": 16}, "structure": {"cell": {"a": 9.511, "c": 3.467}, "sites": [["Sc", "2a", 0, 0, 0], ["Sc", "4g", 0.173, 0.673, 0], ["Ir", "2c", 0, 0.5, 0.5], ["Ir", "8j", 0.0706, 0.2128, 0.5], ["Si", "4g", 0.3739, 0.8739, 0]], "relaxed_in": "r²SCAN", "starting_structure": "a calculated one from the Alexandria database"}, "ground_state": {"method": "r²SCAN", "program": "dft", "energy_above_hull_meV_per_atom": 19, "magnetic_order": "none"}, "notes_on_the_results": {"notes": ["The free electrons' plasma energy is 4.53 eV (1.4 across c and 7.6 along c). The plasmon is given for light polarised along c, where the crystal conducts best. That polarisation's ε₁ first rises through zero at 2.39 eV, but with an ε₂ of 4.4 that is too damped to count as a plasmon. With such a loss a zero counts only if its width is under a fifth of its energy, and this one's width is 0.57 eV. The lowest zero that is sharp, or has little loss, is the plasmon at 19.22 eV.", "Up to 8 eV, the mean ε₂ of the transitions between bands has a local peak of 18 at 2.7 eV. For light polarised along c, the ε₂ of the transitions between bands is already over 1 at 0.3 eV, the lowest energy that is looked at, so no onset is given. A clear window, in which it stays under 1 just above the plasmon, is looked for only where the plasmon lies under 5 eV.", "At 633 nm, by axis, ε is 17 + 21i across c and −8.5 + 3.7i along c. Depending on the polarisation, it reflects 50% across c and 78% along c, a contrast of 28 points.", "Between 0.5 and 5 eV, a small sphere of it in water absorbs with its most prominent peak at 2.19 eV, where its cross-section for each volume is 25 μm² per μm³ and ε is −3.5 + 3.7i for the polarisation that absorbs most. By 5 eV that cross-section has risen further, to 40. The sphere's plasmon needs ε₁ near −3.5 and a small ε₂.", "From 0.67 eV to 1.47 eV the crystal is hyperbolic: ε₁ is negative for one polarisation and positive for another, and in both larger in size than ε₂. The loss matters least at 1.16 eV, where ε is 24 + 9.5i across c and −53 + 13i along c. Its lower end is set by the positive ε₁, and just beyond it ε is 13 + 13i across c. Its upper end is set by the positive ε₁, and just beyond it ε is 22 + 23i across c.", "Its free electrons move almost only along one direction. Such a metal often opens a gap by a Peierls distortion, which needs a larger cell or less symmetry than the relaxation allows."]}, "run_times": {"this_property": ["r²SCAN single point with independent-particle optics (20 atoms, 224 k-points, 112-point k-mesh for the optics, 308 bands, k·p interpolation between the k-points): 4.6 min on 4 vCPUs (Intel Xeon)."]}}